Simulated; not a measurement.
{"formula": "Zr4Co3Ru", "space_group": "Pmmm", "property": "relaxed structure and formation energy", "method": {"name": "r²SCAN", "program": "dft", "known_error": "On magnetic metals in our tests, it missed measured formation enthalpies by 0.08 eV per atom and volumes by 2% on average. Its competing phases and elements may have used any of our builds. Put on one zero, their energies agreed within 0.13 meV per atom in nine of ten, but about one magnetic run in fifty ended in another state."}, "notes": ["A learned potential took the relaxation's first steps, and DFT finished it. No distortion of lower symmetry was looked for, except any that an order of spins or orbitals brings, so the crystal may be unstable against one.", "The hull is built from a list of measured and predicted phases of these elements, in the same method. Most of those were relaxed by a learned potential and then loosely by DFT, which in a few left the potential's cell as it was.", "In our tests the cohesive energies of 22 transition metals missed by 0.4 eV per atom on average, and a compound carries its elements' errors in proportion.", "The states at the Fermi level are averaged over about 0.1 eV.", "A label such as Zr1 counts that element's sites, in the structure's order.", "The formation energy is relative to ω-Zr (lower in r²SCAN than its usual form), ferromagnetic fcc Co (lower in r²SCAN than its usual form) and hcp Ru.", "Our list of phases has no other structure of this formula, so none was compared.", "r²SCAN puts the magnetic metals Cr, Fe and Co too low in energy beside many of their compounds, so one that has been made can seem unstable, most of all where that element is among its competing phases. In our tests, the formation energies of CoSb, Co₂P, Zr₂Co, HfCo₂, FeGe, FeSi and Cr₃Si lay about 0.1 to 0.2 eV per atom above measured ones, but those of Pt's alloys with Cr or Fe (CrPt₃, FePt, FePt₃ and Fe₃Pt) lay about as far below.", "r²SCAN can give a metal moments that are too large, or that the real one lacks, and can choose the wrong order."], "structure": {"cell": {"a": 3.214, "b": 4.564, "c": 9.134}, "sites": [["Zr", "1a", 0, 0, 0], ["Zr", "1c", 0, 0, 0.5], ["Zr", "2r", 0, 0.5, 0.2471], ["Co", "1f", 0.5, 0.5, 0], ["Co", "2s", 0.5, 0, 0.2488], ["Ru", "1h", 0.5, 0.5, 0.5]], "relaxed_in": "r²SCAN", "before_relaxation": {"source": "a calculated one from the Alexandria database", "space_group": "Pmmm", "cell": {"a": 3.215, "b": 4.562, "c": 9.106}, "sites": [["Zr", "1a", 0, 0, 0], ["Zr", "1c", 0, 0, 0.5], ["Zr", "2r", 0, 0.5, 0.2449], ["Co", "1f", 0.5, 0.5, 0], ["Co", "2s", 0.5, 0, 0.2492], ["Ru", "1h", 0.5, 0.5, 0.5]]}}, "values": {"formation_energy_eV_per_atom": -0.41, "energy_above_hull_meV_per_atom": 8, "cohesive_energy_eV_per_atom": 5.81, "band_gap_eV": 0.0, "states_at_fermi_level_per_eV_per_atom": 0.58, "unenhanced_sommerfeld_coefficient_mJ_per_K2_per_mol_of_atoms": 1.36, "density_g_per_cm3": 7.97, "volume_Å3_per_atom": 16.75, "magnetic_order": "ferromagnetic", "kind_of_order_is_decided_in_this_method": true, "net_moment_μB_per_formula_unit": 3.1, "dimensions_of_bonding": 3, "is_polar": false, "nearest_neighbours_Å": {"Zr–Co": 2.77, "Zr–Ru": 2.79}, "neighbours": {"Zr1": "8 Co (4 at 2.78 and 4 at 2.79 Å) and 6 Zr at 3.21 Å", "Zr2": "4 Ru at 2.79 Å, 4 Co at 2.80 Å and 6 Zr (2 at 3.21 and 4 at 3.25 Å)", "Zr3": "6 Co (2 at 2.77 and 4 at 2.79 Å), 2 Ru at 2.81 Å and 6 Zr (4 at 3.21 and 2 at 3.25 Å)", "Co1": "8 Zr (4 at 2.77 and 4 at 2.79 Å) and 6 Co (2 at 3.21 and 4 at 3.22 Å)", "Co2": "8 Zr (2 at 2.78, 4 at 2.79 and 2 at 2.80 Å), 4 Co (2 at 3.21 and 2 at 3.22 Å) and 2 Ru at 3.24 Å", "Ru": "8 Zr (4 at 2.79 and 4 at 2.81 Å), 2 Ru at 3.21 Å and 4 Co at 3.24 Å"}, "lowest_mixture_of_other_formulas": [{"formula": "ZrCo", "space_group": "Pm-3m", "share_of_atoms": 0.75, "formation_energy_eV_per_atom": -0.318, "structure_is_from": "the Materials Project"}, {"formula": "ZrRu", "space_group": "Pm-3m", "share_of_atoms": 0.25, "formation_energy_eV_per_atom": -0.72, "structure_is_from": "the Materials Project"}], "energy_above_that_mixture_meV_per_atom": 8}, "run_times": {"relaxation_and_ground_state": ["The learned potential PET-OMat, first guess at the structure, which DFT may not use (8 atoms): 13 s on 4 vCPUs (AMD EPYC).", "r²SCAN single point, 10 runs (8 atoms): from 8 s (324 k-points, light settings) to 26 s (360 k-points, spin-polarised, light settings) on 4 vCPUs (AMD EPYC), summing to 3.0 min.", "r²SCAN single point, 19 runs (spin-polarised): from 10 s (16 atoms, 196 k-points, light settings) to 89 s (32 atoms, 168 k-points) on 16 vCPUs (AMD EPYC), summing to 7.0 min.", "r²SCAN relaxation, 3 runs (spin-polarised, 5 steps): from 13 s (8 atoms, 288 k-points) to 60 s (32 atoms, 72 k-points) on 16 vCPUs (AMD EPYC), summing to 1.8 min.", "r²SCAN single point with band energies (8 atoms, 672 k-points, bands at 269 k-points, spin-polarised): 22 s on 16 vCPUs (AMD EPYC).", "Together these used 2.7 vCPU-hours."]}}